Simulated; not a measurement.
{"property": "hyperfine couplings of a paramagnetic defect, as ESR and ENDOR would see them", "host": "hexagonal La₂O₃", "formula": "La2O3", "defect": "Cu on a site of La", "symbol": "Cu_La", "charge": 2, "spin_S": "1", "method": "Every coupling is calculated by DFT, and not measured, in the plane-wave PAW program VASP 6.6.1 (a patched build), with the tensors as in Szász, Hornos, Marsman and Gali (Phys. Rev. B 88, 075202). Each is under its method's name: the screened hybrid HSE06; DD-PBE0, an unscreened hybrid with a share of 1/ε∞ = 0.225 of exact exchange (with ε∞ from r²SCAN in our DFT code); the meta-GGA r²SCAN; or the GGA PBEsol. With less exact exchange a trapped carrier tends to spread further. The cell has 120 sites, on r²SCAN's lattice from our DFT code, with the Γ point alone, a cutoff of 450 eV and the PAW files Cu_pv, La_GW and O. The starting structure and the spin came from an earlier search over sites, shapes and spins, in r²SCAN and HSE06 in our DFT code. HSE06 relaxed it at that spin, aiming at forces under 0.05 eV/Å. Each method was then made self-consistent at that one structure and spin, from HSE06's orbitals. The contact term includes VASP's perturbative term for the core's polarisation at Cu and O, which VASP finds with a GGA's potential in every method. It leaves out the frozen core's polarisation at La. No quadrupole coupling is given for La, as the field gradient there depends too much on the PAW file or on spin–orbit coupling. No zero-field splitting is given, since this method can't give one for spins on heavier atoms or on separate anions. The calculation is scalar-relativistic, with no spin–orbit coupling, and so has no g shift and no orbital term. It has no vibrations either. Nuclear spins, moments and abundances are from EasySpin's table, after Stone (IAEA INDC(NDS)-0658 and 0650).", "lab_check": "For nuclei other than transition-metal guests' own, the method passed its check against 73 measured couplings of 45 centres: HSE06's median error in a coupling's size was 7%, with 65 within 30%. DD-PBE0's was 7%, r²SCAN's 10% and PBEsol's 19%. HSE06's median error in 16 measured quadrupole couplings' sizes was 8%, and 58 of 71 centres had the point group of their source's model. Signs weren't checked, and many of the measured values were read from abstracts or from others' tables. Another 8 measured centres have no finished calculation.", "known_error": "In tests in HSE06 on a few centres, the largest coupling of the atom with the most spin changed by up to 7% in a cell twice as large (5 centres, in SiC, AlN, Si₃N₄ and HfO₂), by up to 3% with a higher cutoff and finer grids (9 centres), and by under 1% when relaxed further (10). In the first two of those tests, weaker couplings changed by up to 11% and 6%. All of those were at the Γ point. For five more centres in smaller cells of InGaZnO₄, In₂O₃ and ZnO, three of them at a mean-value point, the higher cutoff and finer grids changed none by over 4%. In narrower gaps the spin reaches further, and the errors are larger: for Se⁺ in Si, in PBEsol, 512 sites on a mesh changed the nearest Si's coupling by about 20%, and a weaker one by over a factor of two. Each PAW file was tested on a few small radicals or free ions, against all-electron X2C in PySCF in the same functional, with the coupling's operator by our own code. Each isotope below has VASP's error in a for the worst test with s-like spin, and for the worst with pure p or d spin, whose a comes from polarisation alone, where there was such a test. Those errors are percentages of the all-electron HSE06 value, and a positive one lies on the side away from zero. With p or d spin, much of r²SCAN's and PBEsol's difference from HSE06 in a is this error in the core's treatment, so b and the atoms' spins compare the functionals more fairly. The field gradients weren't tested in that way. Quadrupole couplings of B, Zn, Ga, Ge and In may be somewhat off. Searching 47 defects again, with three times the random moves, found a state that was over 0.1 eV lower at 5 of their 154 stable charges (3%), all in oxides.", "definitions": "Couplings are for H = S·A·I, with the state's whole spin S, and include the sign of the isotope's magnetic moment. The isotropic part a is the contact term. The axial part b is half of the dipolar principal value of largest size, so an axial tensor has a + 2b along its axis and a − b across it. At g = 2, 28.0 MHz splits a line by 1 mT. Vzz is the electric field gradient's principal value of largest size, and η is |Vxx − Vyy|/|Vzz|. In the methods other than HSE06, b and Vzz are from the principal values whose axes lie nearest to HSE06's. An atom's spin is the net spin, in electrons, of all the space that is nearer to it than to any other atom, so a vacancy's is shared among its neighbours. The parts by angular momentum are those within its PAW sphere, which misses much of a diffuse orbital and can take in some of a neighbour's. Places are in Å from the defect's middle. They and the axes are in the Cartesian frame of the primitive cell below. A small v is a vacancy.", "notes": ["The search met a lower state, at this charge or another, in which the host had rearranged further or another defect had formed. That state wasn't taken as a start."], "structure_in_HSE06": {"in_words": "One Cu lies between the sites, with 4 O at 1.84 to 1.88 Å and 2 La at 3.21 to 3.22 Å. A 7-fold site of La is empty, 1.06 Å from the Cu.", "atoms_as_element_x_y_z_spin": ["Cu 0.42 -0.23 -0.22 0.00", "O 1.42 1.30 -0.29 0.02", "O -0.41 -1.87 -0.33 0.02", "O -0.25 0.17 -1.91 0.00", "O 1.31 -0.76 1.35 0.00", "O -2.49 1.43 -0.34 0.05", "O -0.45 2.66 1.84 0.90", "O -2.54 -0.98 1.85 0.90", "La 1.56 -3.20 0.23 0.00", "La 3.57 0.25 0.24 0.00", "La -0.40 -2.02 -2.90 0.00", "La 1.58 1.39 -2.90 0.00", "O 3.51 -2.03 -0.39 0.00", "La -2.27 1.30 -2.68 0.00", "O -0.46 0.22 3.86 0.00", "O 3.52 0.26 -2.15 0.00", "O 1.53 -3.18 -2.17 0.00", "La 1.52 1.35 3.19 -0.01", "La -0.44 -2.05 3.23 -0.01"]}, "spin_on_all_atoms_by_element": {"HSE06": {"Cu": 0.0, "La": -0.01, "O": 2.02}, "DD-PBE0": {"Cu": 0.0, "La": -0.01, "O": 2.02}, "r²SCAN": {"Cu": 0.0, "La": -0.02, "O": 2.02}, "PBEsol": {"Cu": 0.02, "La": -0.01, "O": 1.99}}, "isotopes": {"⁶³Cu": {"I": "3/2", "γ/2π_MHz/T": 11.3, "Q_barn": -0.22, "natural_abundance_percent": 69.17, "tests_on_radicals": {"with pure d spin": {"all_electron_a_in_HSE06_MHz": -367, "VASP's_error_percent": {"HSE06": -21, "r²SCAN": 2}}, "with s-like spin": {"all_electron_a_in_HSE06_MHz": 5937, "VASP's_error_percent": {"HSE06": 1, "r²SCAN": 1, "PBEsol": 3}}, "VASP's_error_in_b_in_HSE06_percent": 6}}, "¹⁷O": {"I": "5/2", "γ/2π_MHz/T": -5.774, "Q_barn": -0.0256, "natural_abundance_percent": 0.038, "tests_on_radicals": {"with s-like spin": {"all_electron_a_in_HSE06_MHz": -275, "VASP's_error_percent": {"HSE06": 3, "r²SCAN": 15, "PBEsol": 6}}, "with pure p spin": {"all_electron_a_in_HSE06_MHz": -58.8, "VASP's_error_percent": {"HSE06": 5, "r²SCAN": 69, "PBEsol": 19}}, "VASP's_error_in_b_in_HSE06_percent": 2}}, "¹³⁹La": {"I": "7/2", "γ/2π_MHz/T": 6.061, "Q_barn": 0.2, "natural_abundance_percent": 99.91, "tests_on_radicals": {"with pure d spin": "none", "with s-like spin": {"all_electron_a_in_HSE06_MHz": 2920, "VASP's_error_percent": {"HSE06": -8, "r²SCAN": -11, "PBEsol": -17}}, "VASP's_error_in_b_in_HSE06_percent": -2}}}, "about_the_shells": "No symmetry was imposed on the runs. The approximate point group has those of the crystal's operations that keep the nearby atoms within 0.07 Å (0.2 Å in a flexible network, if its bonds match), and the main spins and their couplings within 15%, in HSE06 or on a mesh if one was run. Spins and tensors are averaged over it, since the supercell and its k-point often have less symmetry than the defect. Where they split like nuclei by more than that, the group found is too low. A shell is the nuclei of one element that lie about as far from the defect's middle and whose principal values match within about 5% of the largest, by symmetry or by chance. Its values are their mean, and its place, neighbours and axis are those of one of them. Only the defect's own atoms, those with the most spin and the most strongly coupled are given, and none that lies nearly as close to the defect's image in the next cell. The values are for one frozen structure, whose spin can be gathered on fewer atoms than ESR finds. A real centre that hops or tunnels between like distortions shows their average, and one on another of the host's sites may differ.", "approximate_point_group": "C1", "shells": [{"nucleus": "⁶³Cu", "count": 1, "role": "the defect's own", "place_Å": "0.42 -0.23 -0.22", "from_the_nearest_atom_with_the_most_spin_Å": 3.66, "neighbours": "4 O at 1.84 to 1.88 Å and 2 La at 3.21 to 3.22 Å", "spin_on_each_atom": {"HSE06": -0.003, "DD-PBE0": -0.002, "r²SCAN": 0.003, "PBEsol": 0.017}, "spin_in_its_sphere_in_HSE06": {"d": -0.001}, "isotropic_a_MHz": {"HSE06": -0.64, "DD-PBE0": -0.53, "r²SCAN": -0.85, "PBEsol": -5.77}, "core's_part_of_a_in_HSE06_MHz": 0.15, "axial_b_MHz": {"HSE06": 0.77, "DD-PBE0": 0.76, "r²SCAN": 1.1, "PBEsol": 2.31}, "principal_values_in_HSE06_MHz": [-1.66, -1.17, 0.9], "axis_of_b_in_HSE06": "0.67 -0.38 -0.64", "quadrupole_coupling_eQVzz/h_MHz": {"HSE06": 75.8, "DD-PBE0": 73.7, "r²SCAN": 58.3, "PBEsol": 52.1}, "η_in_HSE06": 0.09}, {"nucleus": "¹⁷O", "count": 2, "role": "the one with the most spin in HSE06", "place_Å": "-2.54 -0.98 1.85", "neighbours": "5 La at 2.67 to 2.78 Å and 2 O at 2.95 to 2.98 Å", "spin_on_each_atom": {"HSE06": 0.897, "DD-PBE0": 0.887, "r²SCAN": 0.792, "PBEsol": 0.577}, "spin_in_its_sphere_in_HSE06": {"s": 0.012, "p": 0.694}, "isotropic_a_MHz": {"HSE06": -19.9, "DD-PBE0": -19.2, "r²SCAN": -43.0, "PBEsol": -9.71}, "core's_part_of_a_in_HSE06_MHz": 54.7, "axial_b_MHz": {"HSE06": -63.7, "DD-PBE0": -63.3, "r²SCAN": -57.3, "PBEsol": -40.1}, "principal_values_in_HSE06_MHz": [-147, 44.0, 43.7], "axis_of_b_in_HSE06": "-0.56 -0.38 0.74", "quadrupole_coupling_eQVzz/h_MHz": {"HSE06": -16.1, "DD-PBE0": -15.9, "r²SCAN": -14.1, "PBEsol": -9.38}, "η_in_HSE06": 0.02}, {"nucleus": "¹³⁹La", "count": 1, "place_Å": "-4.49 -2.09 3.29", "from_the_nearest_atom_with_the_most_spin_Å": 2.67, "neighbours": "7 O at 2.29 to 2.69 Å", "spin_on_each_atom": {"HSE06": 0.014, "DD-PBE0": 0.014, "r²SCAN": 0.013, "PBEsol": 0.013}, "spin_in_its_sphere_in_HSE06": {"s": 0.001, "p": 0.012, "d": -0.003, "f": 0.003}, "isotropic_a_MHz": {"HSE06": -3.98, "DD-PBE0": -5.78, "r²SCAN": -1.02, "PBEsol": -13.3}, "axial_b_MHz": {"HSE06": 16.0, "DD-PBE0": 16.1, "r²SCAN": 17.2, "PBEsol": 13.8}, "principal_values_in_HSE06_MHz": [28.0, -20.0, -19.9], "axis_of_b_in_HSE06": "0.72 0.42 -0.55"}, {"nucleus": "¹³⁹La", "count": 1, "place_Å": "-0.43 4.92 3.29", "from_the_nearest_atom_with_the_most_spin_Å": 2.69, "neighbours": "7 O at 2.29 to 2.70 Å", "spin_on_each_atom": {"HSE06": 0.012, "DD-PBE0": 0.012, "r²SCAN": 0.011, "PBEsol": 0.011}, "spin_in_its_sphere_in_HSE06": {"s": 0.001, "p": 0.011, "d": -0.003, "f": 0.003}, "isotropic_a_MHz": {"HSE06": -6.05, "DD-PBE0": -7.77, "r²SCAN": -3.52, "PBEsol": -13.8}, "axial_b_MHz": {"HSE06": 14.4, "DD-PBE0": 14.6, "r²SCAN": 15.4, "PBEsol": 12.6}, "principal_values_in_HSE06_MHz": [22.8, -20.5, -20.5], "axis_of_b_in_HSE06": "0.01 0.83 0.55"}, {"nucleus": "¹³⁹La", "count": 1, "place_Å": "-2.43 1.39 3.26", "from_the_nearest_atom_with_the_most_spin_Å": 2.75, "neighbours": "7 O at 2.33 to 2.77 Å", "spin_on_each_atom": {"HSE06": -0.01, "DD-PBE0": -0.01, "r²SCAN": -0.012, "PBEsol": -0.01}, "spin_in_its_sphere_in_HSE06": {"p": -0.002, "d": -0.004, "f": -0.001}, "isotropic_a_MHz": {"HSE06": -11.2, "DD-PBE0": -10.8, "r²SCAN": -12.0, "PBEsol": -8.23}, "axial_b_MHz": {"HSE06": 0.86, "DD-PBE0": 0.86, "r²SCAN": 0.91, "PBEsol": 0.45}, "principal_values_in_HSE06_MHz": [-12.5, -11.6, -9.49], "axis_of_b_in_HSE06": "0.69 -0.38 0.61"}, {"nucleus": "¹⁷O", "count": 1, "place_Å": "-2.49 1.43 -0.34", "from_the_nearest_atom_with_the_most_spin_Å": 3.23, "neighbours": "3 La at 2.28 to 2.36 Å", "spin_on_each_atom": {"HSE06": 0.049, "DD-PBE0": 0.053, "r²SCAN": 0.091, "PBEsol": 0.141}, "spin_in_its_sphere_in_HSE06": {"s": 0.001, "p": 0.045}, "isotropic_a_MHz": {"HSE06": -3.6, "DD-PBE0": -3.53, "r²SCAN": -6.59, "PBEsol": -3.46}, "core's_part_of_a_in_HSE06_MHz": 3.71, "axial_b_MHz": {"HSE06": -3.56, "DD-PBE0": -3.83, "r²SCAN": -5.98, "PBEsol": -7.77}, "principal_values_in_HSE06_MHz": [-10.7, -0.83, 0.76], "axis_of_b_in_HSE06": "0.66 -0.36 0.66", "quadrupole_coupling_eQVzz/h_MHz": {"HSE06": -1.76, "DD-PBE0": -1.83, "r²SCAN": -2.3, "PBEsol": -2.55}, "η_in_HSE06": 0.39}, {"nucleus": "¹³⁹La", "count": 2, "place_Å": "1.52 1.35 3.19", "from_the_nearest_atom_with_the_most_spin_Å": 2.72, "neighbours": "7 O at 2.34 to 2.81 Å", "spin_on_each_atom": {"HSE06": -0.005, "DD-PBE0": -0.005, "r²SCAN": -0.006, "PBEsol": -0.005}, "spin_in_its_sphere_in_HSE06": {"p": -0.001, "d": -0.002, "f": -0.001}, "isotropic_a_MHz": {"HSE06": -6.48, "DD-PBE0": -6.26, "r²SCAN": -6.66, "PBEsol": -4.56}, "axial_b_MHz": {"HSE06": -0.65, "DD-PBE0": -0.64, "r²SCAN": -0.65, "PBEsol": -0.2}, "principal_values_in_HSE06_MHz": [-7.77, -6.2, -5.48], "axis_of_b_in_HSE06": "0.69 -0.55 0.47"}, {"nucleus": "¹³⁹La", "count": 2, "place_Å": "-2.37 -3.20 0.18", "from_the_nearest_atom_with_the_most_spin_Å": 2.78, "neighbours": "7 O at 2.33 to 2.78 Å", "spin_on_each_atom": {"HSE06": -0.004, "DD-PBE0": -0.004, "r²SCAN": -0.005, "PBEsol": -0.005}, "spin_in_its_sphere_in_HSE06": {"p": -0.001, "d": -0.002}, "isotropic_a_MHz": {"HSE06": -6.22, "DD-PBE0": -6.17, "r²SCAN": -7.36, "PBEsol": -5.77}, "axial_b_MHz": {"HSE06": -0.58, "DD-PBE0": -0.57, "r²SCAN": -0.64, "PBEsol": -0.48}, "principal_values_in_HSE06_MHz": [-7.39, -5.81, -5.46], "axis_of_b_in_HSE06": "-0.09 0.52 0.85"}], "agreement_between_methods": {"about": "Each is against HSE06. The overlap is 1 − Σ|s − s′|/Σ(|s| + |s′|) over all atoms, and is 1 where their spins are the same. The counts and the mean are over the shells above that have a principal value of 5 MHz or more in HSE06, and the mean is of the changes' sizes, in the principal value whose axis lies nearest to that of HSE06's largest. DD-PBE0 has nearly HSE06's share of exact exchange in this host, so their agreement is little test.", "DD-PBE0": {"overlap_of_the_atoms'_spins": 0.99, "shells_with_the_same_sign_of_a": "7 of 7", "same_strongest_shell": true, "mean_change_in_the_largest_principal_value_percent": 3}, "r²SCAN": {"overlap_of_the_atoms'_spins": 0.89, "shells_with_the_same_sign_of_a": "7 of 7", "same_strongest_shell": true, "mean_change_in_the_largest_principal_value_percent": 21}, "PBEsol": {"overlap_of_the_atoms'_spins": 0.69, "shells_with_the_same_sign_of_a": "7 of 7", "same_strongest_shell": true, "mean_change_in_the_largest_principal_value_percent": 42}}, "host_crystal": {"space_group": "P-3m1", "primitive_cell_Å": ["3.9352 0.0000 0.0000", "-1.9676 3.4080 0.0000", "0.0000 0.0000 6.1270"], "supercell_matrix": [[2, 4, 0], [2, -2, 0], [-1, -2, -2]], "nearest_image_Å": 13.6}, "run_times": ["a rough start in PBEsol or PBEsol+U, an HSE06 relaxation, and the couplings in HSE06 and then in the three other methods, in VASP (120 atoms): 12,069 s on 16 vCPUs (AMD EPYC)."]}